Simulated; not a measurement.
{"formula": "Fe2RhO6", "space_group": "P4_2/mnm", "property": "magnetocrystalline anisotropy and orbital moments", "method": {"name": "r²SCAN with spin–orbit coupling, by second variation with a local stand-in for r²SCAN's exchange–correlation kernel in the spins' response", "program": "dft", "known_error": "On 20 ferromagnetic metals in our tests, given their measured structures and orders, it had the measured easy direction for 15 and the anisotropy constant within a factor of two for 10, but another order can reverse its sign."}, "notes": ["These values belong to the calculated collinear order, which may well not be the real one, and another order would have others.", "The finest k-mesh has 1,728 points, with 107 empty bands and a smearing of 0.1 eV.", "An element's sites are numbered as they come in the structure.", "The remaining notes are on the crystal's structure and ground state.", "r²SCAN+U can choose the wrong magnetic order, or give one to a crystal that really has none."], "caution": "The crystal's structure or ground state is in some doubt; see the notes after the results.", "structure": {"cell": {"a": 4.478, "c": 9.114}, "sites": [["Fe", "4e", 0, 0, 0.3342], ["Rh", "2a", 0, 0, 0], ["O", "4f", 0.2998, 0.2998, 0], ["O", "8j", 0.3041, 0.3041, 0.3328]], "relaxed_in": "r²SCAN+U (U = 2.5 eV on Fe)", "starting_structure": "a calculated one from the Alexandria database"}, "values": {"anisotropy_constant_MJ_per_m3": null}, "ground_state": {"method": "r²SCAN+U", "program": "dft", "energy_above_hull_meV_per_atom": 108, "magnetic_order": "ferrimagnetic"}, "notes_on_the_results": {"notes": ["None of the figures below is given as a value, since it is an oxide or a halide that comes out as a metal, which is often false and then spoils the anisotropy.", "Spin–orbit coupling is added to the collinear state by second variation. In r²SCAN the spin moments within atomic spheres are Fe 3.39, Rh −0.54, O2 0.08 μB. This calculation leaves out the U, so its moments and gap differ from the ground state's. The net spin moment gives μ₀M = 0.89 T. The magnetic atoms are taken to be those of Fe and Rh.", "The easy axis comes out as c. Spins at right angles to it, along a, cost 0.46 meV per magnetic atom more, so K = 2.43 MJ/m³, to within about 0.02 from the k-points and their smearing.", "Orbital moments within atomic spheres, in second variation, with the spins along c and then along a, and positive where parallel to the atom's spin: Fe 0.016 and 0.014; Rh 0.045 and 0.028 μB.", "In the calculated order, spins are parallel out to 3.02 Å, and opposed in all of the Fe–Rh pairs at 3.05 Å and in all at 3.51 Å. The real crystal's pattern can be another.", "The remaining notes are on the crystal's structure and ground state.", "The crystal comes out as a metal with its U, which suits insulators: a U favours moments, and an order of charges or orbitals that would open a gap can be missed.", "The ground state leaves out spin–orbit coupling, which is strong on Rh, and can change or remove the moments, and with them the order and any gap."]}, "run_times": {"this_property": ["r²SCAN single point with force-theorem magnetic anisotropy, 2 runs (18 atoms, 216 k-points, spin-polarised): 32 s and 99 s (1,728-point k-mesh for the non-self-consistent bands) on 16 vCPUs (AMD EPYC).", "pymatgen, Ewald sums of magnetic dipoles: 1 s on 4 vCPUs (AMD EPYC).", "Together these used 35 vCPU-minutes."]}}